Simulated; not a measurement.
{"formula": "FrTl(SO4)2", "space_group": "R-3", "property": "refractive index and optical absorption", "method": {"name": "r²SCAN by independent particles, moved to HSE06's gap, without excitons, local fields, phonons or spin–orbit coupling", "program": "dft", "known_error": "In our tests on 54 crystals with direct gaps over 1.2 eV, it missed the refractive index measured below the gap by 3% on average, while Abbe numbers were about a quarter too high, and absorption near the edge was often only half the measured."}, "notes": ["If p, d or f levels of Tl form a band edge, spin–orbit coupling mixes them, which can brighten a weak or forbidden transition, though not one that parity forbids.", "Coordinates of k are in the reciprocal axes of the conventional cell.", "The remaining notes are on the crystal's structure and ground state.", "Nearly all the compounds of Fr from which the hull is built are copies of like elements' compounds, so a missing competing phase is likelier than usual.", "The gap in r²SCAN is typically 20 to 30% too narrow, by our tests."], "values": {"refractive_index_at_long_wavelengths": 1.69, "electronic_permittivity": 2.86, "refractive_index_at_589_nm": 1.72, "refractive_index_at_589_nm_by_polarisation": {"across c": 1.71, "along c": 1.74}, "birefringence_at_long_wavelengths": 0.023, "birefringence_at_589_nm": 0.029, "abbe_number": 32, "onset_of_direct_absorption_at_1_per_μm_eV": 4.48, "onset_above_band_gap_eV": 0.19, "onset_of_direct_absorption_at_10_per_μm_eV": 4.65, "direct_absorption_at_589_nm_per_μm": 0, "efficiency_of_an_ideal_solar_cell_0.5_μm_thick_by_direct_absorption_percent": 0.0}, "structure": {"cell": {"a": 5.034, "c": 27.426}, "sites": [["Fr", "3a", 0, 0, 0], ["Tl", "3b", 0, 0, 0.5], ["S", "6c", 0, 0, 0.2334], ["O", "6c", 0, 0, 0.2864], ["O", "18f", 0.0051, 0.2819, 0.2151]], "relaxed_in": "r²SCAN", "starting_structure": "a guess, made by putting other elements into another crystal's structure, with its cell estimated from like compounds, by learned potentials and a fit to DFT's volumes"}, "ground_state": {"method": "r²SCAN", "program": "dft", "energy_above_hull_meV_per_atom": 0, "magnetic_order": "none"}, "notes_on_the_results": {"notes": ["Every transition is moved up by 1.17 eV, which makes the least direct gap 4.40 eV, as in HSE06. The band gap in HSE06 is 4.29 eV, and without phonons nothing is absorbed between the two.", "The transition across r²SCAN's least direct gap, at a point near k = (0, 0.04, 0.58), is weak: its Kane energy 2|p|²/m is 0.05 eV, as a mean over polarisations (0.06 across c and 0.01 along c). That is summed over the 2 transitions within about 0.03 eV of the lowest. The first transition at that point whose mean Kane energy is 1 eV or more lies 1.86 eV higher.", "The polarisations' onsets lie close together: their spread, from where one reaches 1 per μm to where all do, is 0.03 eV.", "Up to 11 eV, the mean ε₂, smoothed by 0.1 eV, has peaks of 3.0 at 4.9 eV, 1.9 at 6.5 eV and 1.5 at 7.7 eV.", "The onsets share the error of HSE06's gap. In our tests on crystals other than halides to which it gave 4 to 6 eV, HSE06 missed 14 measured band gaps by 0.4 eV on average, nearly always too narrow, and 28 edges of absorption by as much, either way."]}, "run_times": {"this_property": ["HSE06 single point with band energies (12 atoms, 32 k-points, bands at 2 k-points): 7 s on 16 vCPUs (AMD EPYC).", "r²SCAN single point with independent-particle optics, 2 runs (12 atoms, 98 k-points): 18 s (1 k-point for the optics, 21 empty bands) and 4.0 min (42 empty bands, k·p interpolation between the k-points) on 4 vCPUs (Intel Xeon).", "Together these used 19 vCPU-minutes."]}}